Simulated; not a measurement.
{"formula": "Fr4As2O5", "space_group": "Cm", "property": "electric field gradients and quadrupole couplings", "method": {"name": "r²SCAN+rVV10", "program": "dft", "known_error": "In our tests on 74 crystals, 83 quadrupole couplings of various elements lay typically 10% from the measured ones, and within 25% four times in five, though small ones can be far off."}, "notes": ["The gradients are for atoms at rest. Vzz is the tensor's principal value of largest size. A coupling is the size of eQVzz/h, for the isotope's tabulated quadrupole moment Q (Stone, IAEA, INDC(NDS)-0833, 2021). A site's number counts its element's sites in the structure's order.", "The values leave out spin–orbit coupling.", "The remaining notes are on the crystal's structure and ground state.", "Nearly all the compounds of Fr from which the hull is built are copies of like elements' compounds, so a missing competing phase is likelier than usual.", "The gap in r²SCAN+rVV10 is typically 20 to 30% too narrow, by our tests."], "caution": "Some of these results are doubtful; see the notes after them.", "structure": {"cell": {"a": 10.609, "b": 6.866, "c": 7.952, "beta": 100.36}, "sites": [["Fr", "2a", 0, 0, 0], ["Fr", "2a", -0.0028, 0, 0.495], ["Fr", "2a", 0.3283, 0, 0.8266], ["Fr", "2a", 0.6642, 0, 0.1635], ["As", "2a", 0.3633, 0, 0.3303], ["As", "2a", 0.6413, 0, 0.6766], ["O", "2a", 0.5271, 0, 0.4712], ["O", "4b", 0.0919, 0.3018, 0.7829], ["O", "4b", 0.3837, 0.1971, 0.2028]], "relaxed_in": "r²SCAN+rVV10", "starting_structure": "a guess, made by putting other elements into another crystal's structure, with its cell estimated from like compounds, by learned potentials and a fit to DFT's volumes"}, "values": {"sites": {"Fr1": {"Vzz_1e21_V_per_m2": 43.4, "asymmetry": 0.04}, "Fr2": {"Vzz_1e21_V_per_m2": 38.9, "asymmetry": 0.45}, "Fr3": {"Vzz_1e21_V_per_m2": -18.0, "asymmetry": 0.35}, "Fr4": {"Vzz_1e21_V_per_m2": -17.7, "asymmetry": 0.49}, "As1": {"Vzz_1e21_V_per_m2": -25.4, "asymmetry": 0.82, "Vzz_axis": "at 56° to its shortest bond (to O)", "isotope": "75As", "quadrupole_coupling_size_MHz": 191, "highest_NQR_line_MHz": 106}, "As2": {"Vzz_1e21_V_per_m2": -24.8, "asymmetry": 0.79, "Vzz_axis": "at 57° to its shortest bond (to O)", "isotope": "75As", "quadrupole_coupling_size_MHz": 186, "highest_NQR_line_MHz": 102}, "O1": {"Vzz_1e21_V_per_m2": 13.9, "asymmetry": 0.1, "isotope": "17O", "quadrupole_coupling_size_MHz": 8.58, "highest_NQR_line_MHz": 2.57}, "O2": {"Vzz_1e21_V_per_m2": 9.3, "asymmetry": 0.24, "isotope": "17O", "quadrupole_coupling_size_MHz": 5.76, "highest_NQR_line_MHz": 1.71}, "O3": {"Vzz_1e21_V_per_m2": 9.32, "asymmetry": 0.28, "isotope": "17O", "quadrupole_coupling_size_MHz": 5.77, "highest_NQR_line_MHz": 1.7}}}, "ground_state": {"method": "r²SCAN+rVV10", "program": "dft", "energy_above_hull_meV_per_atom": 50, "magnetic_order": "none"}, "notes_on_the_results": {"notes": ["By Löwdin's projections, As1's p orbital along the axis of Vzz holds 1.07 electrons, and the two across it 0.66 each on average; As2's p orbital along the axis of Vzz holds 1.09 electrons, and the two across it 0.66 each on average. These counts move charge from anions to cations, so they compare only between sites with like neighbours, and to about 0.03 electron. In our tests such counts followed large changes of a gradient, but not always those of about 10%.", "We haven't compared a gradient at Fr1, Fr2, Fr3 and Fr4 with measurement, so the known error doesn't cover it.", "Where the asymmetry is near 1, Vzz's sign and axis say little."]}, "run_times": {"this_property": ["r²SCAN+rVV10 single point with electric field gradients (11 atoms, 144 k-points): 40 s on 16 vCPUs (Intel Xeon).", "r²SCAN+rVV10 single point (11 atoms, 144 k-points): 47 s on 16 vCPUs (Intel Xeon).", "Together these used 23 vCPU-minutes."]}}